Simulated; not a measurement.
{"formula": "Sr2ZrPd3As4", "space_group": "P-4m2", "property": "optical response and colour of a metal", "method": {"name": "r²SCAN", "program": "dft", "known_error": "In our tests on 21 metals, its reflectance near 633 nm missed the measured one by 4 percentage points in the median, but by 19 to 28 in copper, TiN and AuAl₂, and in an earlier test by 38 in VN."}, "notes": ["The spectrum is that of independent particles, without local fields or spin–orbit coupling. The free electrons' damping isn't calculated, but taken as 0.1 eV. The transitions between bands are smeared by 0.1 eV, and their lifetimes, which would smooth peaks and dips, are left out.", "A reflectance is a flat surface's at normal incidence, and the colour is that of its mirror reflection in daylight. They and ε are means over polarisations. The film is free-standing and has that mean ε, and the sunlight is AM1.5G. The sphere is far smaller than the wavelength, and a value for a range is a mean over photon energy. The dip is the lowest clear local minimum from 390 to 750 nm, and its place is only rough.", "The lowest plasmon is taken as the first energy at which ε₁ rises through zero with an ε₂ under 2, or under 5 if that zero is sharp. The strongest peak of energy loss can lie far higher. Over 8 eV ε₁ often grazes zero, so the plasmon can be many eV wide, and another zero could have counted. Its energy hasn't been tested against measurement."], "structure": {"cell": {"a": 4.412, "c": 10.805}, "sites": [["Sr", "2g", 0, 0.5, 0.2747], ["Zr", "1a", 0, 0, 0], ["Pd", "1b", 0.5, 0.5, 0], ["Pd", "2g", 0, 0.5, 0.6176], ["As", "1c", 0.5, 0.5, 0.5], ["As", "1d", 0, 0, 0.5], ["As", "2g", 0, 0.5, 0.8587]], "relaxed_in": "r²SCAN", "starting_structure": "a calculated one from the Alexandria database"}, "values": {"unscreened_plasma_energy_of_free_electrons_eV": 3.48, "least_unscreened_plasma_energy_over_polarisations_eV": 0.63, "polarisation_of_plasmon_and_onset": "across c", "lowest_plasmon_eV": 13.38, "interband_onset_eV": null, "reflectance_percent": {"450 nm": 35, "550 nm": 40, "633 nm": 41, "650 nm": 41}, "permittivity_at_633_nm": {"ε1": 4.7, "ε2": 12}, "dip_in_reflectance": {"wavelength_nm": 420, "reflectance_percent": 34}, "interband_ε2": {"0.5 eV": 24, "0.75 eV": 16, "1 eV": 9.9, "1.25 eV": 10, "1.5 eV": 9.1, "2 eV": 11, "3 eV": 9.4, "5 eV": 8.0}, "colour_CIELAB": {"L*": 69, "a*": -3, "b*": 4, "C*": 5}, "sunlight_absorbed_by_an_opaque_piece_percent": 55, "daylight_through_a_10_nm_film_percent": 37, "width_of_hyperbolic_range_eV": 0.2, "absorption_of_a_small_sphere_in_water_um2_per_um3": {"400 to 700 nm": 16, "700 to 1350 nm": 9.5}, "mean_interband_ε2_from_800_to_2500_nm": 13}, "ground_state": {"method": "r²SCAN", "program": "dft", "energy_above_hull_meV_per_atom": 70, "magnetic_order": "none"}, "notes_on_the_results": {"notes": ["The free electrons' plasma energy is 3.48 eV (4.2 across c and 0.6 along c). The plasmon is given for light polarised across c, where the crystal conducts best. That polarisation's ε₁ first rises through zero at 1.47 eV, but with an ε₂ of 8.6 that is too damped to count as a plasmon. The lowest zero that is sharp, or has little loss, is the plasmon at 13.38 eV.", "Up to 8 eV, the mean ε₂ of the transitions between bands has local peaks of 13 at 2.3 eV, 12 at 3.2 eV and 9.1 at 5.2 eV. For light polarised across c, the ε₂ of the transitions between bands is already over 1 at 0.3 eV, the lowest energy that is looked at, so no onset is given. A clear window, in which it stays under 1 just above the plasmon, is looked for only where the plasmon lies under 5 eV.", "Between 0.5 and 5 eV, a small sphere of it in water absorbs with its most prominent peak at 1.44 eV, where its cross-section for each volume is 12 μm² per μm³ and ε is −0.60 + 8.8i for the polarisation that absorbs most. By 5 eV that cross-section has risen further, to 41. The sphere's plasmon needs ε₁ near −3.5 and a small ε₂.", "From 0.52 eV to 0.72 eV the crystal is hyperbolic: ε₁ is negative for one polarisation and positive for another, and in both larger in size than ε₂. The loss matters least at 0.60 eV, where ε is −50 + 29i across c and 19 + 16i along c. Its lower end is set by the positive ε₁, and just beyond it ε is 17 + 17i along c. Its upper end is set by the positive ε₁, and just beyond it ε is 17 + 17i along c."]}, "run_times": {"this_property": ["r²SCAN single point with independent-particle optics (10 atoms, 294 k-points, 147-point k-mesh for the optics, 165 bands, k·p interpolation between the k-points): 1.9 min on 4 vCPUs (AMD EPYC)."]}}